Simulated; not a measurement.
{"formula": "Ca2Ni2Ga", "space_group": "C2/c", "property": "plasma frequency and Fermi velocity", "method": {"name": "r²SCAN", "program": "The DFT code and BoltzTraP2 26.3.1", "known_error": "In our tests on 28 metals, its plasma frequencies missed the measured ones by 13% in the median and were mostly too high, most of all in the magnets Fe and FeSn, at 1.7 and 2.6 times the measured."}, "notes": ["BoltzTraP2 interpolated the bands from 13595 irreducible k-points. The sums over the Fermi surface are at 300 K, without spin–orbit coupling. The plasma frequency is Drude's, unscreened. All electrons are taken to have one mean free path λ, which isn't calculated. Correlations that make electrons heavier are left out."], "structure": {"cell": {"a": 9.274, "b": 5.584, "c": 7.517, "beta": 101.97}, "sites": [["Ca", "8f", 0.1496, 0.132, 0.1485], ["Ni", "8f", 0.1307, 0.3648, 0.5031], ["Ga", "4e", 0, 0.6146, 0.25]], "relaxed_in": "r²SCAN", "starting_structure": "a calculated one from the Alexandria database"}, "values": {"plasma_frequency_eV": 2.48, "rms_fermi_velocity_1e5_m_per_s": 3.3, "resistivity_times_mean_free_path_1e-16_ohm_m2": 31.5, "lowest_plasma_frequency_eV": 1.76, "highest_plasma_frequency_eV": 3.34, "resistivity_times_mean_free_path_along_best_axis_1e-16_ohm_m2": 19.8, "resistivity_times_mean_free_path_along_worst_axis_1e-16_ohm_m2": 52.5}, "ground_state": {"method": "r²SCAN", "program": "dft", "energy_above_hull_meV_per_atom": 0, "magnetic_order": "none"}, "notes_on_the_results": {"notes": ["The plasma frequency is 3.34 eV at 9° from c, 2.04 at 9° from the normal to the bc plane and 1.76 along b, with a root mean square of 2.48. On their own k-mesh, these sums have 0.41 states per eV and atom at the Fermi level.", "The resistivity times λ is 19.8 × 10⁻¹⁶ Ω m² at 17° from c, 39.1 at 17° from the normal to the bc plane and 52.5 along b, with a harmonic mean of 31.5."]}, "run_times": {"this_property": ["r²SCAN single point with band energies, 25 runs (10 atoms, 240 k-points): from 11 s (bands at 115 k-points) to 98 s (bands at 1,360 k-points) on 16 vCPUs, summing to 15 min.", "BoltzTraP2, band interpolation and Boltzmann transport, 4 runs (10 atoms, 6 bands): from 2 s (115 irreducible k-points) to 22 s (2,257 irreducible k-points) on 4 vCPUs (AMD EPYC), summing to 31 s.", "BoltzTraP2, band interpolation and Boltzmann transport, 2 runs (10 atoms, 6 bands): 2.5 min (6,257 irreducible k-points) and 9.5 min (13,595 irreducible k-points) on 32 vCPUs (AMD EPYC).", "Together these used 10 vCPU-hours."]}}